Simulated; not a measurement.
{"material": "amorphous Ti₈₅Nb₉Pb₆ oxide", "nominal_atomic_percent": {"Nb": 3.02, "O": 66.5, "Pb": 2.01, "Ti": 28.48}, "how_its_cells_were_made": "The learned potential PET-MAD-S 1.6 cooled 6 melts of about 100 atoms (starting temperature 2800 to 3400 K) at 62 to 74 K/ps, with its pressure corrected to DFT's, to 45% of their starting temperature, and then to 300 K in a few ps. VASP, in r²SCAN+rVV10 without spin, then relaxed each glass's atoms and volume at 0 K. Springs kept the hot anions from pairing. So fast a quench leaves more disorder than a real glass has, and the composition may really crystallise or unmix.", "cell": "Number 5 of 6. One cell's values scatter about the glass's.", "atoms_in_the_cell": {"Nb": 4, "O": 68, "Pb": 2, "Ti": 28}, "structure": {"method": "A learned potential's quench, last relaxed in r²SCAN+rVV10 by our DFT code.", "cubic_cell_side_angstrom": 10.597, "positions_angstrom": {"Nb": [[2.85, 5.6, 7.28], [3.87, 4.02, 1.13], [2.36, 1.81, 3.27], [8.35, 8.46, 9.9]], "O": [[10.09, 2.3, 5.37], [3.52, 9.6, 5.19], [0.01, 0.47, 7.33], [2.86, 1.95, 1.37], [2.19, 10.01, 10.5], [10.14, 6.04, 1.88], [3.25, 10.46, 2.71], [0.55, 2.84, 2.99], [10.16, 7.23, 7.26], [2.1, 1.9, 9.33], [8.88, 5.22, 7.09], [2.46, 7.56, 3.74], [6.16, 1.29, 2.1], [2.84, 0.44, 7.64], [1.07, 9.09, 5.58], [6.74, 5.05, 9.92], [4.45, 2.41, 6.25], [10.24, 7.11, 4.36], [5.66, 2.91, 8.24], [8.79, 8.72, 5.97], [5.18, 9.77, 1.28], [7.86, 0.38, 6.63], [0.69, 9.02, 2.57], [10.46, 0.97, 9.96], [4.24, 8.65, 7.96], [7.63, 1.94, 0.22], [8.31, 8.01, 2.72], [2.17, 2.89, 4.95], [7.81, 9.78, 1.01], [5.42, 0.44, 7.61], [4.34, 5.8, 8.35], [6.24, 0.79, 4.85], [5.75, 6.95, 2.51], [1.11, 0.58, 3.95], [1.52, 5.66, 8.74], [4.71, 0.97, 10.12], [1.74, 4.41, 0.71], [6.93, 7.4, 0.37], [7.61, 6.5, 4.91], [9.32, 9.31, 8.62], [9.32, 6.61, 9.6], [3.41, 3.88, 3.0], [4.3, 5.77, 0.81], [3.78, 3.51, 9.89], [1.0, 5.11, 6.14], [6.8, 9.81, 9.47], [7.63, 5.07, 2.14], [6.53, 5.43, 6.84], [9.42, 3.5, 1.08], [3.72, 5.09, 5.62], [6.3, 8.74, 6.11], [6.23, 9.32, 3.64], [1.15, 5.13, 3.62], [8.66, 2.34, 8.42], [10.54, 3.79, 9.26], [5.99, 4.09, 4.48], [2.72, 3.6, 7.71], [9.18, 4.63, 4.36], [8.94, 10.35, 3.96], [9.91, 8.61, 0.5], [7.64, 2.85, 6.2], [1.36, 9.07, 8.17], [7.29, 7.71, 8.21], [5.71, 3.71, 1.39], [9.92, 0.68, 1.88], [8.24, 2.42, 3.27], [2.52, 7.25, 6.44], [4.17, 1.75, 3.91]], "Pb": [[4.99, 7.18, 4.73], [1.33, 7.67, 0.79]], "Ti": [[7.57, 4.5, 5.41], [1.81, 3.77, 9.41], [8.9, 6.32, 3.38], [10.13, 5.64, 8.39], [7.47, 9.85, 5.1], [2.02, 9.39, 4.01], [2.85, 9.28, 6.9], [5.92, 9.22, 7.86], [6.24, 5.74, 1.01], [1.27, 6.62, 4.81], [8.16, 7.01, 6.7], [0.3, 4.43, 1.87], [9.76, 1.39, 3.52], [3.49, 0.25, 0.74], [1.24, 0.26, 8.89], [7.56, 3.13, 1.8], [9.56, 9.49, 2.14], [4.26, 3.57, 4.74], [9.4, 2.36, 10.07], [9.17, 1.62, 6.87], [6.56, 8.46, 1.94], [3.85, 2.05, 8.28], [5.23, 0.32, 3.28], [10.35, 9.07, 7.01], [6.14, 1.71, 6.53], [5.87, 4.73, 8.4], [6.42, 0.46, 0.28], [0.57, 3.81, 4.9]]}}, "density": {"method": "The volume that VASP's r²SCAN+rVV10 gave after the learned potential's quench.", "known_error": "It was 4% from the measured density (root mean square) in 45 oxide glasses and dense films.", "g_per_cm3": 4.49}, "thermal_conductivity": {"method": "Calculated by the harmonic theory of Allen and Feldman, in r²SCAN+rVV10 without spin, by our plane-wave PAW DFT code. That relaxed the cell's atoms again at its volume, to 0.003 eV/Å, and found its force constants by perturbation theory, at 500 eV and Γ. They were interpolated to 4×4×4 wavevectors, with the long-ranged forces of the Born charges. A mode's diffusivity sums its couplings to the others by the heat flux, and we gave that sum's delta function a Gaussian's standard deviation of 1.2 meV, which is four spacings of the lower half of the modes. The modes have Bose–Einstein statistics, and the structure is frozen at every temperature. Anharmonicity, the long free paths of sound waves, any electrons' heat and a film's interfaces are left out.", "known_error": "It usually reads low, and it failed its check on films. For about 55 bulk oxide glasses at room temperature, it gave a median 0.8 of the measured value, and 0.65 to 1.1 for eight in ten. About a quarter of those were measured as diffusivities, which we multiplied by our own heat capacities. For 19 oxide and nitride films the median was 0.8 too, but that range was 0.5 to 1.6, and it predicted the changes between one laboratory's films no better than assuming none. In–Zn and In–Ga–Zn oxides read 0.45 to 0.75, and no oxide of Hf or Zr could be checked. Other temperatures are nearly unchecked, and the cold values can be much lower still, as Si₃N₄'s was at 100 K.", "at_300_k_w_per_m_k": 1.07, "along_x_y_and_z_at_300_k_w_per_m_k": [1.1, 1.09, 1.03], "by_temperature_w_per_m_k": {"100 K": 0.459, "150 K": 0.691, "200 K": 0.863, "250 K": 0.985, "300 K": 1.07, "400 K": 1.18, "500 K": 1.24, "600 K": 1.28}}, "dielectric_response": {"method": "Perturbation theory in r²SCAN+rVV10 by our DFT code, on a shifted 2×2×2 mesh, with the ions' part from the harmonic modes at Γ. One soft mode can dominate that part in a cell.", "known_error": "These weren't themselves checked against measurements. In 356 oxide cells both constants were a median 2% above those of a method in VASP, whose static constant erred by about 25% against measured oxides. That one was 1.6 to 1.8 times too high for five of nine films with much La or Zr, and only 0.4 to 0.6 of the four highest measured constants, those of Nb₂O₅, SrTa₂O₆, LaLuO₃ and a bismuth borate.", "electronic_dielectric_constant": 5.62, "static_dielectric_constant": 34.3, "mean_born_charges_e": {"Nb": 6.42, "O": -2.67, "Pb": 3.44, "Ti": 5.33}}, "run_times": ["r²SCAN+rVV10 relaxation, perturbation theory with a field and Allen–Feldman sums in our DFT code (102 atoms): 578 s on 16 vCPUs (AMD EPYC)."]}